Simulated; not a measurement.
{"property": "capture of carriers at a defect's level", "host": "α-Al₂O₃", "formula": "Al2O3", "space_group": "R-3c", "defect": "Ru on a site of Al", "symbol": "Ru_Al", "level": "(-2/-3)", "method": "Every value is calculated by DFT, and not measured, in our plane-wave PAW DFT code. Each is under its method's name: the screened hybrid HSE06; DD-r²SCAN, which is r²SCAN with a share of 1/ε∞ = 0.322 of unscreened exact exchange; the middle-range hybrid HISS; or plain r²SCAN, whose gap is too narrow. The cell has 190 sites, on r²SCAN's lattice, with one mean-value k-point and smooth cutoffs centred on 510 eV (HSE06 and HISS) and 540 eV (DD-r²SCAN and r²SCAN). Each charge's start came from a search of many sites, shapes and spins in r²SCAN and HSE06. HSE06 relaxed those starts. To find two states that a downhill path joins, one charge's structure is then given the other charge and relaxed. Each method relaxed both states at those spins, and followed each along the line through the minima, with closed shells kept unpolarised. Lower electronic states were searched for at both minima's structures, and not at the other points. The points take a looser SCF tolerance than the default, which moved a test's energy by under 0.2 meV. Where the carrier leaves its orbital on the defect, the difference of the two curves is extended as a straight line. Levels have Kumagai and Oba's correction (Phys. Rev. B 89, 195205), and count from that method's own band edges. The ions beyond the cell are added, as a second vibration that a point charge displaces, to the relaxation energies, Huang–Rhys factors, light, barriers and cross-sections. Cross-sections follow Alkauskas, Yan and Van de Walle (Phys. Rev. B 90, 075202), on each method's anharmonic curves. All take HSE06's electron–phonon coupling with the bands within 26 meV of the edge, uncorrected for the cell's charge, and a point charge's Sommerfeld factor at HSE06's harmonic mean mass. That analysis is by our own code. There is no spin–orbit coupling, dispersion term, vibrational entropy or narrowing of the gap by vibrations.", "lab_check": {"result": "This kind missed most of the marks that were set before it was compared with measurements. Only its levels passed. The figures are HSE06's, mostly for Si, Ge and GaN, and no gate oxide or silicon nitride was checked.", "levels": "Passed in HSE06 and DD-r²SCAN, and missed in the other two. 55 of 57 were found, and missed by 0.13 eV on average (10% of the gap), and by up to 0.67. DD-r²SCAN's missed by 0.13, HISS's by 0.18 and r²SCAN's by 0.28. Differences within a host missed by 0.14 eV, which is 90% of their mean size, though those over 0.2 eV had the right sign in 93% of pairs. The only three in oxides (Ga₂O₃ and ZnO) were all about 0.4 eV too shallow (34 to 71% of their depth). HSE06's gaps of GaN and AlN are 8% too narrow, and the other hybrids' 5 to 16% too wide. Oxides' gaps may be further off.", "relaxation_energies": "Missed. 20 were too large by 0.17 eV on average (53% of the measured mean), as an offset and not a factor, and the other hybrids' were larger still. In GaN about 0.07 eV of that comes from how the measured ones are defined. Changes within a host were good to 28%, and those over 0.1 eV had the right sign in 96% of pairs. Ten phonon energies were 37% too low, largely as they leave out the ions beyond the cell.", "light": "Missed. All 16 energies were too low, by 0.45 eV on average (17%; DD-r²SCAN's missed by 12% and HISS's by 11%) and by up to 1.3 in ZnO, though changes over 0.2 eV within a host all had the right sign. Ten widths in GaN were within 11% on average, but their order was unreliable.", "cross_sections": "Missed badly. 30 of 44 got a value. The 16 that release under three times their relaxation energy were off by a median factor of 10, and by up to 10⁵. The other 14 were off by a median factor of about 6,000, and by up to 10¹⁰ or more, nearly all too low, as were all 7 at attractive centres.", "barriers": "Missed. The cross-sections' own had a value for only 11, which missed by 0.02 eV on average, or as much as their size. Of the 16 classical barriers on the curves, 8 were under 0.1 eV, and the rest were 0.12 to 2.3 eV. So a high barrier or a small cross-section here doesn't show that the real capture is slow."}, "known_error": "A random sample, of 69 levels of 25 defects, was repeated in HSE06 in a cell about twice as large, at one k-point. In gaps over 2 eV the levels moved by 0.3% of the gap on average, the relaxation energies by 1.5% of their mean and the barriers by 5% of theirs. In narrower gaps those were 1.3%, 7% and 27%, the last mostly in a few cases. Cross-sections typically moved under twofold, but at worst by over 10⁵ (in Ge). By the later, fuller set of those repeats, about one in nine distances between the minima, and one in seven Huang–Rhys factors, moved by 10% or more. Searching 26 crossings in all coordinates changed their barriers by about 20% of their mean, and lowered 5 by over 0.1 eV. In a small cell, VASP's HSE06 repeated 172 sums of the two relaxation energies to 0.3% of their mean in the wider gaps, and to 0.5% in the narrower. In one more it ended in another electronic state, and was 55% higher. A barrier that rests on an extended curve is rough. Searching 47 defects again, with three times the random moves, found a state that was over 0.1 eV lower at 5 of their 154 stable charges (3%), all in oxides.", "definitions": "Q is the mass-weighted distance along the straight line from the higher charge's minimum (x = 0) to the lower's (x = 1). A charge's relaxation energy is its energy at the other's structure above its own minimum. Its phonon energy is from the cell's curvature along Q about that minimum, and its Huang–Rhys factor counts the phonons in its relaxation. A barrier on the curves is the least classical energy at which the two states meet, with the carrier at its band's edge. Tunnelling or a crossing off the line can make a real activation energy far lower, and a repulsive centre's field adds to it. Marcus's is (released − λ)²/4λ, for the mean relaxation energy λ, where the two are within twofold. A capture is inverted if it releases more than the final charge's relaxation energy. Light's energies are vertical ones, between the level and that band's edge. They're given where they lie in the gap and both charges keep the carrier on the defect, and don't show that it glows. A width is at half height, for a Gaussian. It takes one vibration along the line for all those in the cell, and so is narrower than they would give wherever soft and stiff ones both take part. A cross-section is for direct capture by many phonons alone, into one final structure, and is the coefficient over √(3kT/m), with the density-of-states mass. It leaves out capture through excited or hydrogen-like states, other vibrations, Auger capture and light, so a real one can be far larger. The carrier is taken to be in its band, though many oxides trap holes by themselves. A host's atom between the sites, with an empty site beside it, has sometimes just swung aside by about 1 Å, with its bonds whole. A small v is a vacancy.", "notes_with_values_in_HSE06_unless_they_name_another_method": ["Some of these results are doubtful; see the notes after them."], "band_gap_eV": {"HSE06": 8.11, "DD-r²SCAN": 10.15, "HISS": 9.45, "r²SCAN": 7.15}, "level_above_valence_band_eV": {"HSE06": 7.28, "DD-r²SCAN": 8.27, "HISS": 8.04, "r²SCAN": 6.39}, "distance_between_the_minima_u½Å": {"HSE06": 4.02, "DD-r²SCAN": 3.75, "HISS": 3.88, "r²SCAN": 3.82}, "longest_move_of_an_atom_Å": {"HSE06": 0.33, "DD-r²SCAN": 0.3, "HISS": 0.31, "r²SCAN": 0.31}, "part_of_each_relaxation_energy_from_ions_beyond_the_cell_eV": 0.39, "states": [{"charge": -2, "net_spin_μB": 1, "structure_in_HSE06": "One Al lies between the sites, with 3 O at 1.77 to 1.78 Å. One Ru lies on a 6-fold site of Al, with 6 O at 2.06 to 2.27 Å and 1 Al at 2.37 Å. A 6-fold site of Al is empty, 1.43 Å from the Al and 3.80 Å from the Ru. Those two atoms are 2.37 Å apart.", "relaxation_energy_eV": {"HSE06": 1.84, "DD-r²SCAN": 1.76, "HISS": 1.87, "r²SCAN": 1.7}, "phonon_energy_meV": {"HSE06": 30, "DD-r²SCAN": 32, "HISS": 31, "r²SCAN": 30}, "Huang_Rhys_factor": {"HSE06": 52.0, "DD-r²SCAN": 47.0, "HISS": 51.0, "r²SCAN": 47.0}}, {"charge": -3, "net_spin_μB": 2, "structure_in_HSE06": "One Al lies between the sites, with 3 O at 1.78 Å and 1 Ru at 2.29 Å. One Ru lies 0.39 Å from a 6-fold site of Al, with 6 O at 2.11 to 2.44 Å and 1 Al at 2.29 Å. A 6-fold site of Al is empty, 1.17 Å from the Al and 3.46 Å from the Ru. Those two atoms are 2.29 Å apart.", "relaxation_is_a_rough_one_from_an_extended_curve_in": "r²SCAN", "relaxation_energy_eV": {"HSE06": 1.91, "DD-r²SCAN": 1.98, "HISS": 1.99, "r²SCAN": 1.84}, "phonon_energy_meV": {"HSE06": 28, "DD-r²SCAN": 31, "HISS": 30, "r²SCAN": 29}, "Huang_Rhys_factor": {"HSE06": 57.0, "DD-r²SCAN": 55.0, "HISS": 57.0, "r²SCAN": 53.0}}], "electron_capture": {"reaction": "Ru_Al(-2) + e⁻ → Ru_Al(-3)", "centre": "repulsive", "energy_released_eV": {"HSE06": 0.84, "DD-r²SCAN": 1.88, "HISS": 1.41, "r²SCAN": 0.76}, "barrier_on_the_curves_eV": {"DD-r²SCAN": 0.0, "HISS": 0.05}, "Marcus's_barrier_eV": {"HSE06": 0.14, "DD-r²SCAN": 0.0, "HISS": 0.04, "r²SCAN": 0.14}, "absorbed_light_that_frees_the_carrier_eV": {"HSE06": 2.68, "DD-r²SCAN": 3.64, "HISS": 3.28, "r²SCAN": 2.46}, "doubts_on_the_cross_section": "The coupling along the line is very weak, as it is where symmetry forbids it, so other vibrations, or a band just past the edge, may carry the capture. In HISS the curves cross close to the minimum at which the coupling was taken, where a coupling that is linear in the move vanishes, so the cross-section may be off tenfold or more, mostly by being too small.", "direct_multiphonon_cross_section_at_300_K_cm²": {"HSE06": 2.2e-24, "HISS": 2.3e-23, "r²SCAN": 1.9e-24}, "its_range_among_the_hybrids_in_decades": 1.0, "in_HSE06": {"coupling_eV_per_u½Å": 0.0012, "coupling_taken_at": "Ru_Al(-2)", "Sommerfeld_factor_at_300_K": 0.00023, "coefficient_at_300_K_cm³_per_s": 4.1e-17, "cross_section_cm²": {"150 K": "under 1e-24", "450 K": 2.7e-23}, "its_activation_energy_near_300_K_eV": 0.18}}, "hole_capture": {"reaction": "Ru_Al(-3) + h⁺ → Ru_Al(-2)", "centre": "attractive", "energy_released_eV": {"HSE06": 7.28, "DD-r²SCAN": 8.27, "HISS": 8.04, "r²SCAN": 6.39}, "barrier_rests_on_an_extended_curve_in": "HSE06, DD-r²SCAN, HISS and r²SCAN", "barrier_on_the_curves_eV": {"HSE06": "over 2.5", "DD-r²SCAN": "over 2.5", "HISS": "over 2.5", "r²SCAN": "over 2.5"}, "Marcus's_barrier_eV": {"HSE06": "over 2.5", "DD-r²SCAN": "over 2.5", "HISS": "over 2.5", "r²SCAN": "over 2.5"}, "emitted_light_eV": {"HSE06": 5.43, "DD-r²SCAN": 6.51, "HISS": 6.16, "r²SCAN": 4.69}, "its_width_at_0_K_eV": {"DD-r²SCAN": 0.63}, "doubts_on_the_cross_section": "In HSE06 the capture releases over three times its relaxation energy, where one vibration gives far too little, and other routes usually take over. The coupling along the line is very weak, as it is where symmetry forbids it, so other vibrations, or a band just past the edge, may carry the capture. An attractive centre often captures much faster through its hydrogen-like states.", "direct_multiphonon_cross_section_at_300_K_cm²": {"HSE06": "under 1e-24", "DD-r²SCAN": "under 1e-24", "HISS": "under 1e-24", "r²SCAN": "under 1e-24"}, "in_HSE06": {"coupling_eV_per_u½Å": 0.0003, "coupling_taken_at": "Ru_Al(-2)", "Sommerfeld_factor_at_300_K": 46.0}}, "agreement_between_methods": {"the_level_lies": {"in the gap's upper half": "HSE06, DD-r²SCAN, HISS and r²SCAN"}, "the_lower_barrier_on_the_curves_is": {"the electron's": "HSE06, DD-r²SCAN, HISS and r²SCAN"}, "the_electron's_capture_is": {"not inverted": "HSE06, DD-r²SCAN, HISS and r²SCAN"}, "the_hole's_capture_is": {"inverted": "HSE06, DD-r²SCAN, HISS and r²SCAN"}, "range_of_λ_among_the_hybrids_as_percent_of_its_mean": 3}, "atoms_in_HSE06": {"orbital_that_takes_the_carrier": "By Löwdin's projections at x = 0.5 and one k-point, which can make like atoms differ, it has 75% on Ru1 (mostly d), 6% on O4 (mostly p) and 6% on O5 (mostly p), and 0% on the half of the atoms that is furthest from the defect.", "bonds_and_near_distances_that_change_most_Å_from_-2_to_-3": ["O9–Ru1 2.127 → 2.441", "O10–Ru1 2.128 → 2.441", "O12–Ru1 2.273 → 2.441", "Al3–O13 2.030 → 2.138", "O4–Al2 1.970 → 1.864", "O11–Ru1 2.214 → 2.115"], "columns": "atom | place at x = 0, in Å from the defect's middle | move to x = 1, in Å | moments at x = 0 and 1, in μB | Bader charges likewise", "nearest_atoms": ["Ru1 | 0.02 0.02 -2.06 | -0.02 -0.03 0.32 | 0.77 1.65 | 0.46 -0.03", "Al1 | -0.01 -0.01 0.31 | 0.01 0.01 0.24 | 0.00 -0.02 | 2.50 2.46", "O1 | -1.71 0.09 0.82 | -0.04 0.00 0.06 | 0.00 -0.01 | -1.73 -1.75", "O2 | 0.75 -1.53 0.81 | 0.04 -0.04 0.06 | 0.00 -0.01 | -1.73 -1.75", "O3 | 0.93 1.41 0.81 | 0.02 0.06 0.07 | 0.00 -0.01 | -1.73 -1.75", "O4 | -0.83 1.68 -1.17 | -0.08 0.16 -0.07 | 0.00 0.05 | -1.63 -1.67", "O5 | 1.88 -0.12 -1.17 | 0.17 -0.03 -0.07 | 0.00 0.05 | -1.63 -1.67", "O6 | 1.54 -0.01 3.16 | 0.00 0.01 -0.01 | 0.00 0.00 | -1.71 -1.71", "O7 | -0.77 1.33 3.16 | 0.00 0.00 -0.01 | 0.00 0.00 | -1.71 -1.71", "O8 | -0.78 -1.34 3.16 | 0.01 0.00 -0.02 | 0.00 0.00 | -1.71 -1.71", "O9 | 0.79 -1.32 -3.51 | 0.01 -0.03 -0.09 | 0.01 0.04 | -1.63 -1.70", "O10 | -1.54 -0.01 -3.50 | -0.03 -0.02 -0.10 | 0.01 0.04 | -1.63 -1.70", "O11 | -1.11 -1.66 -1.17 | -0.04 -0.05 -0.07 | 0.08 0.05 | -1.67 -1.67", "O12 | 0.76 1.43 -3.67 | 0.00 -0.06 0.08 | 0.08 0.04 | -1.67 -1.70", "Al2 | 0.02 2.70 -2.62 | -0.02 -0.02 -0.01 | 0.01 0.01 | 2.59 2.59", "Al3 | 2.36 -1.37 -2.59 | -0.04 0.02 -0.04 | 0.00 0.01 | 2.59 2.59", "O13 | 3.90 -1.42 -1.26 | 0.06 -0.04 -0.01 | 0.00 0.00 | -1.72 -1.72"]}, "curves_in_HSE06": {"columns": "x | Q in u½Å | the cell's energy in eV above its own minimum, of Ru_Al(-2) | of Ru_Al(-3). Brackets mark a point that the curve leaves out, as one charge's electrons are changing their state there or before it, and a dash one that wasn't obtained.", "points": ["-1.08 | -4.35 | 2.621 | –", "-0.82 | -3.30 | 1.423 | –", "-0.56 | -2.25 | 0.623 | –", "-0.29 | -1.18 | 0.161 | (2.009)", "0.00 | 0.00 | 0.000 | 1.512", "0.25 | 1.01 | 0.104 | 0.856", "0.50 | 2.01 | 0.397 | 0.383", "0.75 | 3.02 | 0.855 | 0.096", "1.00 | 4.02 | (1.449) | 0.000", "1.30 | 5.23 | (2.213) | 0.142", "1.62 | 6.50 | – | 0.602", "1.94 | 7.80 | – | 1.399", "2.28 | 9.18 | – | 2.587"]}, "repeats": {"HSE06_in_80_sites_at_one_k_point": {"level_above_valence_band_eV": 7.44, "distance_u½Å": 4.12, "relaxation_energies_eV": [1.86, 1.88], "barriers_eV": {"electron": 0.21, "hole": "over 2.5"}, "sum_of_that_cell's_own_two_relaxation_energies_at_those_structures_eV": {"HSE06 in our DFT code": 2.696, "HSE06 in VASP 6.6.1, at 600 eV": 2.701}}}, "host_crystal": {"primitive_cell_Å": ["-4.7596 0.0000 0.0000", "2.3798 -4.1219 0.0000", "-2.3798 1.3740 4.3321"], "supercell_matrix": [[-2, -3, -1], [0, 2, -1], [3, 0, -1]], "nearest_image_Å": 12.7, "means_over_directions_in_r²SCAN": {"optical_permittivity": 3.1, "static_permittivity": 10.1, "mean_longitudinal_optical_phonon_meV": 108}, "masses_of_one_band_and_valley_in_HSE06": {"electron": {"density_of_states": 0.38, "harmonic_mean": 0.38}, "hole": {"density_of_states": 2.1, "harmonic_mean": 0.9}}}, "notes_on_the_results": {"notes_with_values_in_HSE06_unless_they_name_another_method": ["This Ru_Al(-2) lies 0.61 eV above the lowest that was found at that charge, and so is metastable. The level between the two charges' lowest states is at 7.88 eV from the valence band's edge.", "Ru_Al(-2) is never the lowest charge (a negative U), by at least 0.05 eV: -1 and -5 are equal at 7.77 eV from the valence band's edge.", "Ru_Al(-3) is never the lowest charge (a negative U), by at least 0.17 eV: -1 and -5 are equal at 7.77 eV from the valence band's edge.", "In HSE06, HISS and r²SCAN the carrier changes its orbital on the defect between the minima. The curves keep to one orbital, so barriers beyond that change are less sure."]}, "run_times": ["HSE06 relaxation and search for lower electronic states in our DFT code, 4 runs (190 atoms): 20 to 37 s each on one H200.", "HSE06 in our DFT code: both charges' relaxations, the points of both curves, and the searches for lower electronic states, 2 runs (80 to 190 atoms): 99 to 221 s each on one H200.", "HSE06 relaxation of the perfect supercell, and band edges in the primitive cell, in our DFT code, 2 runs (80 to 190 atoms): 9 to 22 s each on one H200.", "HSE06 electron–phonon couplings with the band edges in our DFT code (190 atoms): 77 s on one H200.", "DD-r²SCAN in our DFT code: both charges' relaxations, the points of both curves, and the searches for lower electronic states (190 atoms): 283 s on one H200.", "DD-r²SCAN relaxation of the perfect supercell, and band edges in the primitive cell, in our DFT code (190 atoms): 14 s on one H200.", "HISS in our DFT code: both charges' relaxations, the points of both curves, and the searches for lower electronic states (190 atoms): 272 s on one H200.", "HISS relaxation of the perfect supercell, and band edges in the primitive cell, in our DFT code (190 atoms): 28 s on one H200.", "r²SCAN in our DFT code: both charges' relaxations, the points of both curves, and the searches for lower electronic states (190 atoms): 891 s on 32 vCPUs (AMD EPYC).", "r²SCAN relaxation of the perfect supercell, and band edges in the primitive cell, in our DFT code (190 atoms): 12 s on 32 vCPUs (AMD EPYC)."]}